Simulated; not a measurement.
{"series": "on bare Cu(111): ZnEt₂ loses one Et after another, the first as it arrives from the gas", "what_changes": "the number of ligands already lost", "about": "These values are gathered from the members' own records, and the series may have further members that aren't given here. A pair of members is compared in the methods that have both. The methods disagree on it if two put it in opposite orders, each by more than any stated margin, and it's otherwise too close to tell if one is within that margin. Signs are counted likewise. A percentage is null where the mean size is within the margin. Agreement between methods doesn't show that they're right.", "quantities": [{"quantity": "the reaction energy, in eV", "methods_and_checks": [{"for": ["0"], "about": "Plane-wave PAW DFT on slabs in the DFT code, with no zero-point terms. A learned potential proposed the structures, r²SCAN+rVV10 converged them, and any other method is a single point on those. This sort of step missed our check against measurements. Against 10 barriers from the gas to the dissociation of H₂, CH₄ and NH₃ on elemental metals, derived from experiments, r²SCAN+rVV10 was off by 0.34 eV on average (55% of their mean size), and too low in 9. Of 24 differences over 0.3 eV between those cases, r²SCAN+rVV10 had the right sign in 24, and was off by 0.26 eV (35%) on average. Most of the references are for a rigid face, where ours relaxes. That of H₂ on Ru is on the way in from the gas, where ours is a later saddle. No precursor was checked. RPBE has no dispersion term, so can put a state that dispersion binds, as it does a large adsorbed molecule, far too high. The methods' agreement is therefore also counted without it."}, {"for": ["1"], "about": "Plane-wave PAW DFT on slabs in the DFT code, with no zero-point terms. A learned potential proposed the structures, r²SCAN+rVV10 converged them, and any other method is a single point on those. This sort of step hasn't been checked against measurements. Where 17 of our saddles' energies from the gas were set against experiments, mostly for small molecules on silicon and metals, r²SCAN+rVV10 was off by 0.38 eV on average (70% of their mean size), and too low in 16. On the same structures the error was 0.30 eV (55%) in rev-vdW-DF2, 0.28 eV (51%) in RPBE. RPBE has no dispersion term, so can put a state that dispersion binds, as it does a large adsorbed molecule, far too high. The methods' agreement is therefore also counted without it."}], "members": [{"member": "0", "r²SCAN+rVV10": -1.55, "rev-vdW-DF2": -1.07, "RPBE": 0.12}, {"member": "1", "note": "Its own record lists a doubt.", "r²SCAN+rVV10": 0.68, "rev-vdW-DF2": 0.67, "RPBE": 1.11}], "agreement": {"margin": 0.03, "all methods but RPBE": {"on_each_member's_sign": {"agree": 2, "disagree": 0}, "on_each_pair's_order": {"agree": 1, "disagree": 0}}, "all methods": {"on_each_member's_sign": {"agree": 1, "disagree": 1}, "on_each_pair's_order": {"agree": 1, "disagree": 0}}, "rev-vdW-DF2 against r²SCAN+rVV10": {"on_each_member's_sign": {"agree": 2, "disagree": 0}, "on_each_pair's_order": {"agree": 1, "disagree": 0}, "mean_difference": 0.235, "mean_absolute_difference_as_percent_of_the_mean_size": 22.0, "mean_absolute_difference_in_changes_between_members_as_percent_of_their_mean_size": 22.0}, "RPBE against r²SCAN+rVV10": {"on_each_member's_sign": {"agree": 1, "disagree": 1}, "on_each_pair's_order": {"agree": 1, "disagree": 0}, "mean_difference": 1.05, "mean_absolute_difference_as_percent_of_the_mean_size": 94.2, "mean_absolute_difference_in_changes_between_members_as_percent_of_their_mean_size": 55.6}}}]}